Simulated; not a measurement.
{"formula": "SrTiO3", "space_group": "Pm-3m", "property": "point defect", "of": {"defect": "interstitial O"}, "method": {"name": "r²SCAN supercell at one k-point, searched from several starting structures in PBEsol, corrected for its size, and set against HSE06's band edges, with the energies of the states that are stable or nearly so from a larger supercell of 130 atoms", "program": "VASP 6.6.1, with our DFT code for the band edges and the permittivity, and pydefect 0.10.1 for the correction", "known_error": "This sort of defect wasn't checked systematically, but donors' levels deeper than 0.1 eV were 0.4 eV from measured ones on average, and anion vacancies' 0.6 eV; formation energies were 0.5 eV off for Schottky and Frenkel pairs, nearly all in halides, and a like calculation of neutral oxygen vacancies was 0.8 eV off; those tests had no larger supercell."}, "notes": ["Charges from 0 to −2 were calculated, in a supercell of 60 atoms whose images lie 9.6 Å apart. There, at one mean-value k-point, away from Γ, VASP relaxed nine defect structures with PBEsol, and then, with r²SCAN, the best at each charge that the defect held. A relaxation stops, often at its first step in the second functional, once it is predicted to gain under 4 meV more in the first or 8 meV in the second, and that gain is counted. One that runs out of steps may have up to 50 meV left. The size correction (after Kumagai and Oba) uses a static permittivity taken as over 200. In our DFT code's perturbation theory with r²SCAN a polar vibration is imaginary, at 87i cm⁻¹, so the crystal has no static permittivity of its own, and that vibration is taken as real and very soft.", "O₂ is taken as no richer than at 1000 K and 1 bar, and all else is at 0 K.", "Each charge's spin was chosen in PBEsol, at a k-point that splits degenerate levels, so a higher one may be the true one. Only its likeliest places were calculated, so a lower one may have been missed. Only the nearest neighbours are listed, so longer bonds may be left out. In such a compound of Ti, HSE06's gap may be too wide as well as too narrow, and the levels' depths err with it. The edges' error also passes into the formation energies of charged states, and of those with a shallow or localised carrier.", "The remaining notes are on the crystal's structure and ground state.", "The gap in r²SCAN is typically 20 to 30% too narrow, by our tests."], "caution": "Some of these results are doubtful; see the notes after them.", "values": {"host_band_gap_eV": 3.34, "stable_charges": [0, -2], "further_charges_may_be_stable": true, "transition_levels": [{"charges": "0/-2", "above_valence_band_eV": 2.13, "below_conduction_band_eV": 1.21}], "formation_energy_with_fermi_level_at_valence_band_top_eV": {"0": 2.72, "-1": 5.15, "-2": 6.97}, "formation_energy_with_fermi_level_in_mid_gap_eV": 2.72, "growth_for_these_energies": {"favours_the_defect": "most", "chemical_potentials_from_elements_at_0_K_eV": {"O": -1.1}, "in_equilibrium_with": ["O₂ gas at 1000 K and 1 bar"]}, "opposite_growth": {"chemical_potentials_from_elements_at_0_K_eV": {"O": -5.39}, "in_equilibrium_with": ["solid Sr₄Ti₃O₁₀ from the Materials Project", "solid Ti₂O from the Materials Project"], "adds_to_formation_energy_eV": 4.29}, "capture_of_a_carrier": {"charge_before": -2, "captures": "hole", "zero_phonon_line_eV": 1.82, "relaxation_energy_eV": 1.1, "mean_phonon_energy_meV": 43, "huang_rhys_factor": 25.9, "classical_barrier_to_nonradiative_capture_eV": 0.12, "emission_peak_if_radiative_eV": 0.72, "emission_width_at_300_K_eV": 0.62}}, "structure": {"cell": {"a": 3.907}, "sites": [["Sr", "1a", 0, 0, 0], ["Ti", "1b", 0.5, 0.5, 0.5], ["O", "3c", 0, 0.5, 0.5]], "relaxed_in": "r²SCAN", "starting_structure": "a measured one from the Crystallography Open Database"}, "ground_state": {"method": "r²SCAN", "program": "our DFT code", "energy_above_hull_meV_per_atom": 0, "magnetic_order": "none"}, "notes_on_the_results": {"notes": ["The perfect crystal gains by a distortion that a defect or a carrier set off in another calculation, so it is probably unstable at 0 K, and these numbers are for the undistorted form.", "Aligned by the mean electrostatic potential, HSE06's valence-band top lies 0.70 eV below r²SCAN's, and its conduction-band bottom 0.40 eV above r²SCAN's, whose gap is 2.24 eV with the supercell's settings. Unless it is said below, a deep level stays put while those edges move, so its depth changes by that edge's shift.", "With r²SCAN, VASP also relaxed the states that are stable or nearly so in a larger supercell, of 130 atoms whose images lie 12.4 Å apart, and corrected them likewise. That changed their energies by −0.03 eV at 0, −0.05 eV at −1 and +0.04 eV at −2. The results include those changes, while the structures, the relaxation that follows a capture and any other state's energy are the first cell's. Counting from the valence-band top, the first cell alone gave (0/−2) at 2.09 eV.", "The level (0/−2) takes more than one electron at once (negative U), and there the charge −1 lies 0.31 eV higher.", "At a charge of −2, it has 2 Ti at 1.96 Å, 2 O at 2.18 to 2.38 Å and 2 Sr at 2.34 Å, and one O atom has moved 1.1 Å away from it. At a charge of 0, it has 1 O at 1.45 Å.", "From its element at 0 K, whatever else that would form, it costs 1.10 eV less.", "At a charge of −2 the defect can capture a hole from the valence-band top, which frees 1.82 eV. The atoms then move, by 1.9 amu^½ Å in mass-weighted distance, and give 1.10 eV to phonons, so the emission peaks at 0.72 eV. Of that relaxation, 0.30 eV is the correction for the cell's size, mostly for the ions' polarisation beyond it. The motion and its forces are only those within the cell. By the forces that set off that motion, the phonons' mean energy is 43 meV, and so the Huang–Rhys factor is 26. That makes the band 0.51 eV wide at half its height in the cold, and 0.62 eV at 300 K. The two states' parabolas cross 0.12 eV up, which is the classical barrier to capture without light. Any error in HSE06's gap passes into these energies. This capture is at the level (−1/−2), 1.82 eV above the valence-band top and 1.52 eV below the conduction-band bottom. That isn't among the levels above, since the state at a charge of −1 misses being stable by 0.31 eV where it comes nearest. In that state, with one unpaired electron and 90% of the atoms' spin on two O, it has 1 O at 1.91 Å and 2 Ti at 2.03 Å, and one O atom has moved 1.0 Å away from it. Stiff modes rule the phonons' mean energy, so the Huang–Rhys factor is a lower bound. The hole is taken from its band's edge, though by this method it first traps itself in this crystal, by perhaps 0.15 eV, which would lower the zero-phonon line by as much. In our tests in GaN, this method's emission peaks were 0.15 to 0.9 eV too low.", "No run was made at a positive charge, since the search stops where PBEsol shows no level of the defect's own for more holes, so such a state isn't ruled out."]}, "run_times": {"this_property": ["Our DFT code, r²SCAN single point (5 atoms, 128 k-points): 6 s on 4 vCPUs (Intel Xeon Platinum 8259CL).", "Our DFT code, HSE06 single point (5 atoms, 128 k-points): 5 s on 16 vCPUs (AMD EPYC).", "Our DFT code, r²SCAN single point with band energies (5 atoms, 500 k-points, bands at 4 k-points): 4 s on 4 vCPUs (AMD EPYC).", "Our DFT code, r²SCAN DFPT Γ-point phonons, permittivity and Born charges with their ground state (5 atoms, 256 k-points, 256-point k-mesh for the density and further k-points of its own for the field's response): 16 s on 4 vCPUs (Intel Xeon 6975P-C).", "pydefect, finite-size charge corrections, 17 runs: 2 to 3 s each on 4 vCPUs, summing to 40 s.", "Its runs, timed or not, include those on the perfect crystal, and any on an element, but not those behind its hull of competing phases."]}}